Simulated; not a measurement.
{"formula": "Sr2CaWO6", "space_group": "Pmmn", "property": "electric field gradients and quadrupole couplings", "method": {"name": "r²SCAN", "program": "dft", "known_error": "In our tests on 74 crystals, 83 quadrupole couplings of various elements lay typically 10% from the measured ones, and within 25% four times in five, though small ones can be far off."}, "notes": ["The gradients are for atoms at rest. Vzz is the tensor's principal value of largest size. A coupling is the size of eQVzz/h, for the isotope's tabulated quadrupole moment Q (Stone, IAEA, INDC(NDS)-0833, 2021). A site's number counts its element's sites in the structure's order.", "Spin–orbit coupling is left out, which can move the gradients at and beside W. In our tests it moved some heavy elements' by next to nothing, and Bi's in Bi₂Se₃ by over half.", "We haven't compared a gradient at W with measurement, so the known error doesn't cover it.", "The remaining notes are on the crystal's structure and ground state.", "A real form can lie above another if it is made at high pressure or temperature. DFT can also misrank two forms, as r²SCAN puts rutile above anatase, and hcp Co above bcc.", "In a wide-gap oxide of Ti, V, Nb, Ta, Mo or W, the gap in r²SCAN is typically 0 to 15% below the measured edge of absorption, by our tests."], "caution": "Some of these results are doubtful; see the notes after them.", "values": {"sites": {"Sr": {"Vzz_1e21_V_per_m2": -2.68, "asymmetry": 0.95, "isotope": "87Sr", "quadrupole_coupling_size_MHz": 19.8, "highest_NQR_line_MHz": 3.04}, "Ca": {"Vzz_1e21_V_per_m2": -1.05, "asymmetry": 0.92, "isotope": "43Ca", "quadrupole_coupling_size_MHz": 1.04, "highest_NQR_line_MHz": 0.202}, "W": {"Vzz_1e21_V_per_m2": 3.63, "asymmetry": 0.56}, "O1": {"Vzz_1e21_V_per_m2": -0.9, "asymmetry": 0.5, "Vzz_axis": "at 24° to its shortest bond (to W)", "isotope": "17O", "quadrupole_coupling_size_MHz": 0.555, "highest_NQR_line_MHz": 0.159}, "O2": {"Vzz_1e21_V_per_m2": -1.67, "asymmetry": 0.04, "Vzz_axis": "at 12° to its shortest bond (to W)", "isotope": "17O", "quadrupole_coupling_size_MHz": 1.04, "highest_NQR_line_MHz": 0.311}, "O3": {"Vzz_1e21_V_per_m2": -0.178, "asymmetry": 0.66, "Vzz_axis": "at 26° to its shortest bond (to W)", "isotope": "17O", "quadrupole_coupling_size_MHz": 0.11, "highest_NQR_line_MHz": 0.031}}}, "structure": {"origin_choice": 2, "cell": {"a": 5.78, "b": 8.243, "c": 5.98}, "sites": [["Sr", "4e", 0.25, 0.0115, 0.2105], ["Ca", "2a", 0.25, 0.25, 0.731], ["W", "2b", 0.25, 0.75, 0.7589], ["O", "4e", 0.25, 0.5186, 0.7777], ["O", "4f", 0.5089, 0.25, 0.4519], ["O", "4f", 0.5191, 0.25, 0.0019]], "relaxed_in": "r²SCAN", "starting_structure": "a calculated one from the Materials Project"}, "ground_state": {"method": "r²SCAN", "program": "dft", "energy_above_hull_meV_per_atom": 65, "magnetic_order": "none"}, "notes_on_the_results": {"notes": ["By Löwdin's projections, O1's p orbital along the axis of Vzz holds 1.66 electrons, and the two across it 1.66 each on average; O2's p orbital along the axis of Vzz holds 1.65 electrons, and the two across it 1.65 each on average; O3's p orbital along the axis of Vzz holds 1.66 electrons, and the two across it 1.67 each on average. These counts move charge from anions to cations, so they compare only between sites with like neighbours, and to about 0.03 electron. In our tests an imbalance of under 0.2 electron followed the gradient poorly.", "Where the asymmetry is near 1, Vzz's sign and axis say little.", "The remaining notes are on the crystal's structure and ground state.", "The crystal's relaxation began in space group Pmm2 with 20 atoms in the primitive cell, and ended within 0.03 Å of the higher symmetry of space group Pmmn.", "The crystal lies 65 meV per atom above another structure of this formula, a measured one (COD 2104688) in space group P2_1/c."]}, "run_times": {"this_property": ["r²SCAN single point with electric field gradients (20 atoms, 150 k-points): 21 s on 4 vCPUs (AMD EPYC).", "r²SCAN single point (20 atoms, 150 k-points): 34 s on 4 vCPUs (AMD EPYC).", "Together these used 3.7 vCPU-minutes."]}}